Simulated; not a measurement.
{"formula": "Ru2Sb3As", "space_group": "Pm", "property": "effective masses", "method": {"name": "r²SCAN without spin–orbit coupling or phonons, as the bare bands' conductivity masses, averaged over each edge's carriers at 300 K", "program": "The DFT code and BoltzTraP2 26.3.1", "known_error": "Our tests don't cover masses that fail their checks, or that are from a gap under 0.1 eV."}, "notes": ["Carrier masses, by BoltzTraP2 on the DFT code's bands in r²SCAN without spin–orbit coupling, whose gap is 0.10 eV. They are averaged over the carriers in all of a band edge's valleys at 300 K, with one relaxation time. Below, k is in the reciprocal axes of the conventional cell. The figures in these notes are only a guide, and aren't given as values."], "caution": "Some of these results are doubtful; see the notes after them.", "structure": {"cell": {"a": 5.848, "b": 3.167, "c": 6.598, "beta": 91.24}, "sites": [["Ru", "1a", 0, 0, 0], ["Ru", "1b", 0.4784, 0.5, 0.4829], ["Sb", "1a", 0.1669, 0, 0.6357], ["Sb", "1a", 0.8023, 0, 0.3508], ["Sb", "1b", 0.6572, 0.5, 0.8593], ["As", "1b", 0.2995, 0.5, 0.1331]], "relaxed_in": "r²SCAN", "starting_structure": "a calculated one from the Open Quantum Materials Database"}, "values": {"electron_mass_mₑ": null, "hole_mass_mₑ": null}, "ground_state": {"method": "r²SCAN", "program": "dft", "energy_above_hull_meV_per_atom": 37, "magnetic_order": "none"}, "notes_on_the_results": {"notes": ["Electrons, whose edge lies at a point near k = (0, 0.28, 0): 0.53 mₑ at 9° from the normal to the bc plane, 0.64 along b and 1.95 at 9° from c, with a harmonic mean of 0.76. Their density-of-states mass, with all bands and valleys, is 1.40 mₑ. At the edge's own wavevector, the next band lies 0.83 eV higher. Among the states within 0.1 eV of the edge, that vertical distance falls to about 0.50 eV.", "Holes, whose edge lies at the zone-boundary point k = (0.5, 0.5, −0.5): 0.34 mₑ at 8° from [101], 0.44 at 15° from [10−1] and 0.65 along b, with a harmonic mean of 0.44. Their density-of-states mass, with all bands and valleys, is 0.44 mₑ. At the edge's own wavevector, the next band lies 0.28 eV lower. Among the states within 0.1 eV of the edge, that vertical distance falls to about 0.23 eV.", "With a gap under 0.1 eV the masses are unsure, since a slight error in the levels could close it, or change a light mass greatly.", "The remaining notes are on the crystal's structure and ground state.", "In r²SCAN, a gap as narrow as this crystal's is often half the real one, or less."]}, "run_times": {"this_property": ["r²SCAN single point with band energies, 3 runs (6 atoms, 192 k-points): from 10 s (bands at 1 k-point) to 24 s (bands at 258 k-points) on 4 vCPUs (AMD EPYC), summing to 55 s.", "r²SCAN single point with band energies, 3 runs (6 atoms, 192 k-points): from 10 s (bands at 287 k-points) to 13 s (bands at 320 k-points) on 16 vCPUs, summing to 35 s.", "BoltzTraP2, band interpolation and Boltzmann transport (6 atoms, 3 bands, 626 irreducible k-points): 10 s on 4 vCPUs (AMD EPYC).", "Together these used 14 vCPU-minutes."]}}